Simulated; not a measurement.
{"formula": "HfRhBi", "space_group": "F-43m", "property": "refractive index and optical absorption", "method": {"name": "r²SCAN with spin–orbit coupling, by independent particles, with the shift that would give HSE06's gap without the coupling, and without excitons, local fields or phonons", "program": "dft", "known_error": "In our tests it missed 15 measured gaps of compounds of Tl, Pb or Bi by 0.4 eV on average, mostly too low, and eight refractive indices were 4% too high."}, "notes": ["Each transition is smeared by 0.1 eV, which limits how well an onset is placed.", "The onsets share the error of HSE06's gap. In our tests on 13 compounds of Ru, Rh or Os without moments, to which it gave under 2.3 eV, HSE06's gap was always wider than the measured one, by 0.35 eV on average.", "The remaining notes are on the crystal's structure and ground state.", "The ground state's two gaps alone don't show whether spin–orbit coupling has inverted the bands.", "Without spin–orbit coupling, the gap in r²SCAN of a compound of Pb, Bi or Po can be far wider than the real one, as it is in PbTe and Bi₂Te₃."], "caution": "Some of these results are doubtful; see the notes after them.", "structure": {"cell": {"a": 6.379}, "sites": [["Hf", "4a", 0, 0, 0], ["Rh", "4c", 0.25, 0.25, 0.25], ["Bi", "4b", 0.5, 0.5, 0.5]], "relaxed_in": "r²SCAN", "starting_structure": "a calculated one, made by putting other elements into a structure from the Materials Project or the Crystallography Open Database and relaxing it with the learned potential PET-OMat"}, "values": {"refractive_index_at_long_wavelengths": 4.15, "electronic_permittivity": 17.2, "refractive_index_at_589_nm": 4.93, "abbe_number": null, "onset_of_direct_absorption_at_1_per_μm_eV": 0.84, "onset_above_band_gap_eV": 0.08, "onset_of_direct_absorption_at_10_per_μm_eV": 1.81, "direct_absorption_at_589_nm_per_μm": 16, "efficiency_of_an_ideal_solar_cell_0.5_μm_thick_by_direct_absorption_percent": 23.8}, "ground_state": {"method": "r²SCAN", "program": "dft", "energy_above_hull_meV_per_atom": 0, "magnetic_order": "none"}, "notes_on_the_results": {"notes": ["Every transition is moved up by 0.22 eV, which without the coupling would make the least direct gap 0.75 eV, as in HSE06. The coupling widens r²SCAN's least direct gap by 0.02 eV, to 0.54 eV, which the shift makes 0.77 eV. It widens r²SCAN's band gap by 0.02 eV, and the same change turns the 0.75 eV in HSE06 into 0.77 eV.", "Up to 8 eV, the mean ε₂, smoothed, has peaks of 23 at 2.8 eV and 22 at 3.5 eV.", "Light of 589 nm lies above the direct gap, so the index there is the real part of a complex one, which we haven't tested and which can change fast with the wavelength. The index rises by 0.5918 from 656 to 486 nm, for an Abbe number of 6.7, which doesn't count, since the crystal absorbs at or near those wavelengths.", "Sunlight (AM1.5G) offers 56.7 mA/cm² above the band gap of 0.77 eV, of which a film 500 nm thick on a mirror, with no reflection at its front, absorbs 53.4. With only the radiative loss of a perfect absorber with that gap, a film's efficiency would be 23.8%.", "Without the coupling, by the same functional and shift, absorption would reach 1 per μm at 0.80 eV, which is 0.05 eV above its band gap of 0.75 eV; at 589 nm the absorption would be 14 per μm and the index 4.69; a film's efficiency would be 23.6%."]}, "run_times": {"this_property": ["r²SCAN single point (3 atoms, 5×5×5 k-mesh): 3 s on 4 vCPUs (AMD EPYC).", "HSE06 single point (3 atoms, 6×6×6 k-mesh): 7 s on 16 vCPUs (AMD EPYC).", "r²SCAN+SOC single point with band energies (3 atoms, 6×6×6 k-mesh, with a search for the band edges over many further k-points): 8 s on 4 vCPUs (AMD EPYC).", "r²SCAN+SOC ground state and band symmetries (3 atoms, 6×6×6 k-mesh): 6 s on 16 vCPUs (AMD EPYC).", "r²SCAN+SOC single point with independent-particle optics (3 atoms, 432 k-points, 54,000-point k-mesh for the optics, 48 empty bands): 5.0 min on 16 vCPUs (AMD EPYC).", "r²SCAN single point with independent-particle optics (3 atoms, 432 k-points, 54,000-point k-mesh for the optics, 24 empty bands): 67 s on 16 vCPUs (AMD EPYC).", "r²SCAN single point with independent-particle optics (3 atoms, 8×8×8 k-mesh, 24 empty bands): 20 s on 4 vCPUs (AMD EPYC).", "Together these used 1.7 vCPU-hours."]}}